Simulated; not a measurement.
{"formula": "SrMn(CO3)2", "space_group": "R-3", "property": "surface energy and band edges", "of": {"face": "(0 0 0 1)", "termination": "half a plane of Sr, with CO3 at 1.52 Å beneath it as cut"}, "method": {"name": "r²SCAN+U (U = 1.7 eV on Mn) on a slab", "program": "dft"}, "notes": ["The cut leaves half of one plane on each side, and a face that ends in a whole plane can have very different values.", "The cut breaks 13.9 Sr–O (2.54 Å) bonds per nm², for the two new faces together.", "With a U, the d or f electrons at a face may have several states, and no other was sought.", "The slab is bare and stoichiometric. A learned potential (PET-OMat) chose its cut and starting positions, from which r²SCAN+U relaxed it, with its middle held.", "The remaining notes are on the crystal's structure and ground state.", "In our tests on oxides of divalent Mn or Ni, the gap in r²SCAN with a U was mostly too narrow, by up to 1.8 eV.", "r²SCAN+U can choose the wrong magnetic order, or give one to a crystal that really has none."], "caution": "Some of these results are doubtful; see the notes after them.", "structure": {"cell": {"a": 4.991, "c": 16.884}, "sites": [["Sr", "3a", 0, 0, 0], ["Mn", "3b", 0, 0, 0.5], ["C", "6c", 0, 0, 0.2423], ["O", "18f", 0.0448, 0.2771, 0.2436]], "relaxed_in": "r²SCAN+U (U = 1.7 eV on Mn)", "starting_structure": "a calculated one from the Alexandria database", "slab": {"atoms": 60, "thickness_A": 16.9, "surface_cell": {"a": 4.99, "b": 8.64, "gamma": 90.0}}}, "values": {"surface_energy_J_per_m2": null, "ionisation_energy_eV": null, "electron_affinity_eV": null}, "ground_state": {"method": "r²SCAN+U", "program": "dft", "energy_above_hull_meV_per_atom": 19, "magnetic_order": "antiferromagnetic"}, "notes_on_the_results": {"notes": ["More than 3.5 Å below the face, neighbouring atoms move 0.9 Å against each other as the slab relaxes, so it may no longer be a piece of this crystal. So its figures are unreliable, and none is given as a value."], "on_the_method": {"known_error": "None applies, since it gives no value."}}, "run_times": {"this_property": ["The learned potential PET-OMat, first guess at the structure, which DFT may not use (20 atoms): 14 s on 4 vCPUs (AMD EPYC).", "The learned potential PET-OMat, screening and relaxations of candidate slabs, 4 runs: from 2.4 min (at most 96 atoms, 1 face) to 11 min (at most 200 atoms, 5 faces) on 16 vCPUs (Intel Xeon), summing to 25 min.", "r²SCAN+U relaxation in a fixed cell, 8 runs (spin-polarised, cell with vacuum): from 46 s (40 atoms, 8 k-points, 6 steps) to 4.0 min (120 atoms, 4 k-points, 22 steps) on 16 vCPUs (AMD EPYC), summing to 15 min.", "r²SCAN+U single point, 14 runs (spin-polarised): from 8 s (20 atoms, 72 k-points) to 93 s (100 atoms, 12 k-points, cell with vacuum) on 16 vCPUs (AMD EPYC), summing to 9.4 min.", "r²SCAN+U single point with band energies, 5 runs (spin-polarised): from 8 s (20 atoms, 40 k-points, bands at 1 k-point) to 3.6 min (100 atoms, 12 k-points, bands at 17 k-points, cell with vacuum) on 16 vCPUs (AMD EPYC), summing to 12 min.", "r²SCAN+U single point with band energies (20 atoms, 24 k-points, bands at 1 k-point, spin-polarised): 11 s on 4 vCPUs (AMD EPYC).", "HSE06 single point with band energies (20 atoms, 24 k-points, bands at 3 k-points, spin-polarised): 32 s on 16 vCPUs (AMD EPYC).", "HSE06 single point, 3 runs (spin-polarised, cell with vacuum): from 1.7 min (40 atoms, 6 k-points) to 3.6 min (80 atoms, 4 k-points) on 16 vCPUs (AMD EPYC), summing to 7.6 min.", "Together these used 18 vCPU-hours.", "These runs were for 4 cuts of its faces together."]}}